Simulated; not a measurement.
{"formula": "TiB2", "space_group": "P6/mmm", "property": "phonon spectrum", "method": {"name": "harmonic phonons by finite displacements in r²SCAN", "program": "The DFT code for the forces and phonopy 4.13 for the interpolation, with our own scripts for the force constants and sums", "known_error": "In our tests on crystals that r²SCAN makes metals without moments, the entropy at 298 K was typically 2% from the measured one and at worst 13% too low (13 crystals), the highest optical frequency at Γ, without any longitudinal shift, typically 4% and at worst 14% (14), and the zone's boundary wasn't tested."}, "notes": ["The force constants are from frozen waves at 12 distinct wavevectors, on a superlattice that is at least 12 Å across.", "The electrons are smeared by 0.15 eV, which weakens any anomaly that comes from the Fermi surface.", "The sums over the modes are given whether or not the crystal survives to each temperature, and leave out anharmonicity, thermal expansion and the electrons' part.", "The k-points can move a metal's low modes far: in our tests a denser mesh raised one by half in one metal, and made a large imaginary one real in another.", "An instability that the Fermi surface causes between the calculated wavevectors could be missed, as could a weak one to a uniform strain.", "The Debye temperature is that of a Debye spectrum with the same mean frequency, and can lie far from the usual one, which rests on the sound waves.", "The dispersion's lines are in the reciprocal axes of the conventional cell, and run from Γ up to the wave that doubles the primitive cell. A point with * is interpolated, which is least sure for the lowest branches, and can make a real mode imaginary."], "structure": {"cell": {"a": 3.025, "c": 3.222}, "sites": [["Ti", "1a", 0, 0, 0], ["B", "2d", "1/3", "2/3", 0.5]], "relaxed_in": "r²SCAN", "starting_structure": "a measured one from the Crystallography Open Database"}, "values": {"has_imaginary_modes": false, "highest_frequency_cm-1": 916, "optical_frequencies_at_gamma_cm-1": [520, 520, 520, 556, 892, 892], "frequencies_at_zone_boundary_cm-1": {"A": [297, 297, 333, 426, 426, 520, 638, 908, 908], "M": [303, 322, 365, 528, 529, 561, 807, 835, 860], "L": [319, 326, 350, 535, 567, 607, 791, 814, 880]}, "dispersion_cm-1": {"(ζ, 0, 0)": {"ζ = 0": [0, 0, 0, 520, 520, 520, 556, 892, 892], "ζ = 1/8*": [119, 125, 182, 519, 523, 535, 563, 891, 904], "ζ = 1/4": [222, 227, 299, 520, 528, 571, 607, 882, 916], "ζ = 3/8*": [286, 295, 350, 526, 529, 567, 720, 868, 890], "ζ = 1/2": [303, 322, 365, 528, 529, 561, 807, 835, 860]}, "(ζ, ζ, 0)": {"ζ = 0": [0, 0, 0, 520, 520, 520, 556, 892, 892], "ζ = 1/6*": [249, 254, 318, 532, 543, 570, 622, 888, 905], "ζ = 1/4": [310, 321, 351, 539, 560, 606, 708, 842, 895], "ζ = 1/3*": [340, 340, 344, 548, 548, 661, 758, 758, 905], "ζ = 1/2": [303, 322, 365, 528, 529, 561, 807, 835, 860]}, "(0, 0, ζ)": {"ζ = 0": [0, 0, 0, 520, 520, 520, 556, 892, 892], "ζ = 1/8*": [98, 98, 133, 510, 510, 524, 577, 896, 896], "ζ = 1/4": [189, 189, 241, 483, 483, 529, 615, 904, 904], "ζ = 3/8*": [262, 262, 310, 448, 448, 525, 635, 908, 908], "ζ = 1/2": [297, 297, 333, 426, 426, 520, 638, 908, 908]}}, "density_of_states": {"bin_width_cm-1": 50, "percent_of_modes": [0, 0, 0, 1, 2, 7, 21, 2, 0, 2, 13, 16, 6, 2, 3, 3, 3, 15, 3]}, "mean_frequency_cm-1": 556, "mean_frequency_by_element_cm-1": {"Ti": 320, "B": 674}, "debye_temperature_of_the_mean_frequency_K": 1067, "widest_gap_cm-1": 61, "branch_groups": [{"branches": 3, "range_cm-1": [0, 365], "kinetic_energy_percent": {"Ti": 94}}, {"branches": 6, "range_cm-1": [426, 916], "kinetic_energy_percent": {"B": 97}}], "zero_point_energy_meV_per_atom": 103.4, "vibrational_free_energy_meV_per_atom": {"50 K": 103, "100 K": 103, "200 K": 101, "298 K": 94, "600 K": 44, "1000 K": -73}, "vibrational_entropy_J_per_K_mol_atoms": {"50 K": 0.1, "100 K": 0.8, "200 K": 4.5, "298 K": 9.2, "600 K": 21.9, "1000 K": 33.4}, "isochoric_heat_capacity_J_per_K_mol_atoms": {"50 K": 0.2, "100 K": 2.4, "200 K": 9.2, "298 K": 14.4, "600 K": 21.3, "1000 K": 23.5}, "isochoric_specific_heat_at_298_K_J_per_g_K": 0.622, "mean_on_site_force_constant_N_per_m": {"Ti": 305, "B": 307}, "rms_displacement_along_one_axis_at_298_K_Å": {"Ti": 0.045, "B": 0.056}, "rms_displacement_along_one_axis_at_0_K_Å": {"Ti": 0.034, "B": 0.05}, "rms_displacement_by_axis_at_298_K_Å": {"Ti": {"c": 0.045, "perpendicular to c": 0.045}, "B": {"c": 0.061, "perpendicular to c": 0.053}}}, "measured": ["The measured heat capacity is 14.29 J/(K·mol of atoms), at 293 K, from a fit to measured values (assessed by Munro, Journal of Research of the National Institute of Standards and Technology, 2000).", "A measured heat capacity is at constant pressure, and so tends to lie above one at constant volume. It also includes any share of the spins and of the conduction electrons.", "Measured: Debye temperature 807 K (calorimetric, low-temperature heat capacity).", "Measured: Debye temperature 842 K.", "Measured: Debye temperature 807 K (calorimetric, low temperature, acoustic modes only convention, low-temperature heat capacity).", "Measured: heat capacity 10.58 cal/(mol K) (298 K).", "Measured: standard entropy 28.49 J/(mol K) (AlB2 type, 298 K).", "Measured: standard entropy 28.5 J/(mol K) (298.15 K).", "Measured: standard entropy 9.5 J/(K·mol of atoms) (hexagonal, 298 K)."], "ground_state": {"method": "r²SCAN", "program": "dft", "energy_above_hull_meV_per_atom": 0, "magnetic_order": "none"}, "notes_on_the_results": {"notes": ["The zone's boundary is listed only where a wave doubles the cell. The softest mode there has 100% of its kinetic energy on Ti, and moves the atoms mostly perpendicular to c. Ti moves furthest."]}, "run_times": {"this_property": ["r²SCAN single point (3 atoms, 20×20×20 k-mesh): 4 s on 4 vCPUs (AMD EPYC).", "r²SCAN single point, 26 runs: from 17 s (3 atoms, 20×20×20 k-mesh) to 85 s (12 atoms, 2,000 k-points) on 16 vCPUs, summing to 23 min.", "phonopy, phonon spectrum and thermal properties from given force constants (3 atoms): 2 s on 4 vCPUs (AMD EPYC).", "phonopy, phonon density of states from given force constants (3 atoms): 2 s on 4 vCPUs (AMD EPYC).", "phonopy, phonon dispersion from given force constants (3 atoms): 1 s on 4 vCPUs (AMD EPYC).", "Together these used 6.1 vCPU-hours."]}}